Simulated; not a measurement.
{"formula": "Mg9In4", "space_group": "I4/m", "property": "relaxed structure and formation energy", "method": {"name": "r²SCAN", "program": "dft", "known_error": "On alloys and other crystals with few anions or none in our tests, it missed measured formation enthalpies by 0.05 eV per atom and volumes by 1.5% on average. Its competing phases and elements may have used any of our builds. Put on one zero, their energies agreed within 0.13 meV per atom in nine of ten, but about one magnetic run in fifty ended in another state."}, "notes": ["A learned potential took the relaxation's first steps, and DFT finished it. No distortion of lower symmetry was looked for, except any that an order of spins or orbitals brings, so the crystal may be unstable against one.", "The hull is built from a list of measured and predicted phases of these elements, in the same method. Most of those were relaxed by a learned potential and then loosely by DFT, which in a few left the potential's cell as it was.", "The states at the Fermi level are averaged over about 0.1 eV.", "A label such as Mg1 counts that element's sites, in the structure's order.", "The formation energy is relative to hcp Mg and tetragonal In.", "Our list of phases has no other structure of this formula, so none was compared."], "structure": {"cell": {"a": 11.391, "c": 4.501}, "sites": [["Mg", "2a", 0, 0, 0], ["Mg", "8h", 0.0829, 0.3853, 0], ["Mg", "8h", 0.3098, 0.5509, 0], ["In", "8h", 0.1429, 0.7682, 0]], "relaxed_in": "r²SCAN", "before_relaxation": {"source": "a guess, made by putting other elements into another crystal's structure, and relaxing or resizing it with learned potentials", "space_group": "I4/m", "cell": {"a": 11.279, "c": 4.565}, "sites": [["Mg", "2a", 0, 0, 0], ["Mg", "8h", 0.0885, 0.3865, 0], ["Mg", "8h", 0.3113, 0.5586, 0], ["In", "8h", 0.1343, 0.767, 0]]}}, "values": {"formation_energy_eV_per_atom": -0.103, "energy_above_hull_meV_per_atom": 21, "cohesive_energy_eV_per_atom": 2.03, "band_gap_eV": 0.0, "states_at_fermi_level_per_eV_per_atom": 0.37, "unenhanced_sommerfeld_coefficient_mJ_per_K2_per_mol_of_atoms": 0.86, "density_g_per_cm3": 3.86, "volume_Å3_per_atom": 22.46, "magnetic_order": "none", "dimensions_of_bonding": 3, "is_polar": false, "nearest_neighbours_Å": {"Mg–In": 3.1}, "neighbours": {"Mg1": "4 In at 3.10 Å and 8 Mg at 3.18 Å [cuboctahedron]", "Mg2": "4 In (2 at 3.10, 1 at 3.11 and 1 at 3.24 Å) and 8 Mg (2 at 3.18, 5 at 3.20 and 1 at 3.22 Å) [cuboctahedron]", "Mg3": "5 In (2 at 3.10, 1 at 3.12 and 2 at 3.19 Å) and 7 Mg (2 at 3.17, 4 at 3.18 and 1 at 3.20 Å) [cuboctahedron]", "In": "10 Mg at 3.10 to 3.24 Å and 2 In at 3.35 Å [cuboctahedron]"}, "lowest_mixture_of_other_formulas": [{"formula": "Mg5In2", "space_group": "Ibam", "share_of_atoms": 0.538, "formation_energy_eV_per_atom": -0.119, "structure_is_from": "the Materials Project"}, {"formula": "Mg2In", "space_group": "P-62m", "share_of_atoms": 0.462, "formation_energy_eV_per_atom": -0.13, "structure_is_from": "the Materials Project"}], "energy_above_that_mixture_meV_per_atom": 21}, "notes_on_the_results": {"notes": ["The relaxed crystal is itself among the listed phases, one built by analogy with a form of Ba₉In₄.", "No moments survive from a start with parallel spins."]}, "run_times": {"relaxation_and_ground_state": ["The learned potential PET-MAD, first guess at the structure, which DFT may not use (13 atoms): 12 s on 4 vCPUs (Intel Xeon).", "r²SCAN single point, 2 runs (13 atoms): 10 s (135 k-points, light settings) and 15 s (45 k-points, spin-polarised) on 4 vCPUs (AMD EPYC).", "r²SCAN single point, 2 runs (13 atoms): 7 s (324 k-points) and 8 s (135 k-points, spin-polarised, light settings) on 16 vCPUs (AMD EPYC).", "r²SCAN relaxation (13 atoms, 160 k-points, 5 steps): 11 s on 16 vCPUs (AMD EPYC).", "r²SCAN single point with band energies (13 atoms, 160 k-points, bands at 96 k-points): 11 s on 16 vCPUs (AMD EPYC).", "Together these used 12 vCPU-minutes."]}}